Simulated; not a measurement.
{"film": "amorphous In–Ga oxide (In:Ga = 1:2)", "defect": "one added H", "method": "Plane-wave PAW DFT in VASP 6.6.1, with the potentials In_d, Ga_d_GW, Zn, O and H, at 450 eV, in a periodic amorphous cell of about 72 metal atoms, made self-consistent at the one k-point (¼, ¼, ¼). Each run begins with a rough one in PBEsol, which in a charged cell gives a BRMIX warning, as it starts from neutral atoms. Every run is a single point at a structure that r²SCAN relaxed in our DFT code, in a cell that a learned potential had quenched. A defect's structure is a minimum from a search about one site. It needn't be the lowest there, nor its charge the stable one. The cell has one defect for about 100 O, and a uniform background cancels any charge. Its O are matched to the perfect film's by the least movement, which also names any vacant site, and a distance from the defect is from the nearest of that site and its H. r²SCAN and LAK are meta-GGAs, and HSE06 is a screened hybrid. A quadrupole coupling, as NMR sees it, is C_Q = eQV_zz/h, where V_zz is the largest principal value in size of the electric field gradient at the nucleus, with the atoms at rest and no spin. η is that tensor's asymmetry, from 0 to 1, and near 1 the sign of C_Q means little. Q is 2.85783 for ²H, −25.58 for ¹⁷O, 772 for ¹¹⁵In, 107 for ⁷¹Ga and 122 for ⁶⁷Zn, in mb (Pyykkö, Mol. Phys. 116, 1328, 2018), the last good to 8%. The cores are frozen, so their polarisation is left out. The atoms described are any H, any hydroxyl's O, the nearest metal to any H on metal and, where electrons are trapped, the nearby metal or pair of metals whose spheres gain most s electrons in r²SCAN. Beside an H, those must also match the metals that hold the electrons in our DFT code. If that leaves no O or no metal, the most changed one is added, which is that within 4 Å whose 1s level the defect moves most, up or down. In, Ga and Zn count as bonded to O within 2.65, 2.35 and 2.5 Å, and to H within 2.45, 2.2 and 2.25, and H to O within 1.3.", "film's_making": "The film is modelled by 8 cubic, periodic and stoichiometric cells of 180 atoms, with no surface and no hydrogen of their own. A learned potential cooled each from a melt, at 10 K/ps from 1,900 to 700 K, at no pressure. r²SCAN relaxed the cells to zero pressure, though a cube keeps a shear stress of about 1 GPa, and aged them: it put a vacancy (neutral, and +2) or a proton at each O, or a hydride beside each metal atom, relaxed, undid that and relaxed again, and kept any form that was over 0.04 eV lower with no O–O or metal–metal bond. A wider search can still find lower ones. A sputtered or ALD film isn't made so, and its structure may differ.", "known_errors": "Against PySCF's r²SCAN with all electrons in 11 small molecules, the gradients at In, Ga and Zn were on average 10 to 12% too small with the usual potentials, and 2 to 4% with semicore ones, which free the next s and p shells. With either they were about 4% too small at O, and 3% too large at H. In four cells of amorphous InGaZnO₄, semicore potentials raised In's by 10%, Ga's by 9% and Zn's by 4%. No value here is corrected for that. In five defects' cells with the usual potentials, a cutoff of 600 eV or four k-points moved an element's in r²SCAN by under 1% on average. No larger cell was tried, and no second code has repeated a film.", "lab_check": "Against seven measured couplings of Zn, Ga and O in crystalline oxides and hydroxides, r²SCAN's median miss was 20%, which misses our bar of 15%, LAK's 20% and HSE06's 18%. r²SCAN's were 20 to 26% too small at three Ga, 43% at the one Zn, and up to 17% too large at three O. With semicore potentials, which we tried afterwards, its median miss was 18%. We found none at In or H, or in a film.", "series": "Quadrupole couplings: added H atoms in amorphous In–Ga oxide (In:Ga = 1:2)", "cell": {"name": "cell 8, site 95", "atoms_with_no_defect": "In24 Ga48 O108", "side_Å": 13.18, "film's_density_g/cm³": 5.82}, "charge": "−1", "hydrogen_is": "H on metal", "atoms_within_4_Å_of_the_defect_or_described_below,_by_their_numbers_in_this_cell,_xyz_in_Å": "H 180: 0.00 0.00 0.00; Ga 41: 1.53 0.22 -0.48; In 16: 0.11 -0.69 1.95; O 153: -1.91 -0.32 1.29; O 177: 0.13 1.21 -2.04; O 95: 2.10 -0.33 1.25; O 125: 1.47 -1.62 -1.36; O 167: -1.39 -1.97 -1.28; Ga 45: -2.58 -0.91 -0.29; O 135: 1.31 2.44 0.08; Ga 62: 0.16 -2.71 -0.60; Ga 32: -0.33 2.65 -0.92; In 9: -0.84 -0.48 -2.79; O 82: -0.05 -2.72 1.22; O 145: -0.47 1.28 2.71; Ga 68: -2.13 1.49 1.71; O 132: -1.27 2.78 0.65; O 96: 2.83 0.89 -1.62; O 175: -2.88 0.13 -1.85; In 23: 0.50 3.03 2.03", "about_this_form": ["This form came from a search for H on metal, which usually isn't the lowest at this charge: in r²SCAN a hydroxyl beside a metal–metal bond is often lower."], "nuclei": [{"nucleus": "²H of atom 180", "is": "an H on metal", "neighbours_(and_how_many_O_each_metal_has)": "Ga at 1.62 Å (5 O), In at 2.07 Å (5 O); nearest O at 2.32 and 2.38 Å", "C_Q_MHz": {"r²SCAN": 0.053, "LAK": 0.055, "HSE06": 0.053}, "η": {"r²SCAN": 0.49, "LAK": 0.48, "HSE06": 0.49}}, {"nucleus": "¹⁷O of atom 95", "is": "the most changed O within 4 Å", "neighbours_(and_how_many_O_each_metal_has)": "Ga at 1.90 Å (5 O), In at 2.12 Å (5 O), In at 2.14 Å (5 O)", "from_the_defect_Å": 2.47, "in_the_perfect_film": "Ga at 1.82 Å (5 O), In at 2.10 Å (5 O), In at 2.21 Å (5 O)", "moved_from_there_Å": 0.39, "in_the_perfect_film_in_r²SCAN": {"C_Q_MHz": 5.27, "η": 0.48}, "C_Q_MHz": {"r²SCAN": 3.17, "LAK": 2.92, "HSE06": 3.32}, "η": {"r²SCAN": 0.2, "LAK": 0.26, "HSE06": 0.15}}, {"nucleus": "⁷¹Ga of atom 41", "is": "the nearest metal to an H on metal", "neighbours": "O at 1.85, 1.90, 2.04, 2.30 and 2.32 Å; H at 1.62 Å; nearest metal In at 2.96 Å", "from_the_defect_Å": 1.62, "in_the_perfect_film": "O at 1.82, 1.85, 1.91, 2.12 and 2.16 Å; nearest metal Ga at 2.88 Å", "moved_from_there_Å": 0.15, "in_the_perfect_film_in_r²SCAN": {"C_Q_MHz": -27.0, "η": 0.73}, "C_Q_MHz": {"r²SCAN": -32.0, "LAK": -32.5, "HSE06": -32.9}, "η": {"r²SCAN": 0.66, "LAK": 0.66, "HSE06": 0.66}}], "other_atoms_within_4_Å": {"columns": "the atom (and its neighbours), its distance from the defect in Å, C_Q in MHz in the perfect film in r²SCAN, the same here in r²SCAN, LAK and HSE06, and η here in r²SCAN", "rows": ["In 16 (5 O and 1 H, was 5 O) 2.07 -187 127 123 133 0.53", "O 153 (InGa2) 2.32 4.71 4.85 4.56 5.03 0.48", "O 177 (In2Ga2, was InGa2) 2.38 4.23 4.28 4.08 4.44 0.87", "O 125 (Ga3, was InGa3) 2.57 3.48 4.10 3.81 4.28 0.41", "O 167 (InGa2) 2.73 2.89 3.10 2.87 3.27 0.80", "Ga 45 (4 O) 2.75 20.3 25.7 25.6 26.5 0.07", "O 135 (InGa3) 2.77 -2.05 -2.03 -1.93 -2.13 0.67", "Ga 62 (4 O) 2.78 -12.1 -9.8 -9.8 -10.3 0.34", "Ga 32 (4 O, was 5 O) 2.82 19.1 19.4 19.7 20.1 0.57", "In 9 (6 O) 2.95 310 -285 -284 -298 0.83", "O 82 (InGa2) 2.98 5.59 5.51 5.22 5.69 0.22", "O 145 (In2Ga2) 3.03 1.29 -1.36 -1.28 -1.42 0.44", "Ga 68 (5 O) 3.12 14.8 10.9 10.9 11.1 0.63", "O 132 (InGa2) 3.12 -3.64 -3.85 -3.65 -3.98 0.90", "O 96 (In2Ga2) 3.38 2.98 2.30 -2.17 2.42 0.93", "O 175 (In2Ga2, was InGa2) 3.43 4.90 4.30 4.05 4.48 0.66", "In 23 (6 O) 3.68 167 121 121 126 0.96"]}, "run_times": ["r²SCAN ground state, with core levels and field gradients, in VASP, 2 runs (180 to 181 atoms): 631 to 852 s each on 16 vCPUs (AMD EPYC).", "LAK ground state, with core levels and field gradients, in VASP (181 atoms): 837 s on 16 vCPUs (AMD EPYC).", "HSE06 ground state, with core levels and field gradients, in VASP (181 atoms): 4,379 s on 16 vCPUs (AMD EPYC)."]}